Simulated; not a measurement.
{"series": "Films of Au3In (space group Pmmn) with diffuse faces", "what_changes": "the face and the current's direction", "about": "These values are gathered from the members' own records, and the series may have further members that aren't given here. A pair of members is compared in the methods that have both. The methods disagree on it if two put it in opposite orders, each by more than any stated margin, and it's otherwise too close to tell if one is within that margin. Signs are counted likewise. A percentage is null where the mean size is within the margin. Agreement between methods doesn't show that they're right.", "quantities": [{"quantity": "the resistivity at 10 nm and 295 K, in µΩ cm", "methods_and_checks": ["Plane-wave PAW DFT, on perfect crystals, each at its functional's own 0 K lattice. Each film or square line is a flawless single crystal at 295 K, with the bulk's bands, and with walls that are assumed to scatter every electron diffusely. Grain boundaries, liners, surface states and confinement are left out, so the narrowest widths only show that model's limit. It's solved in the relaxation-time approximation, in which each state takes the transport time of the nearest patch of the Fermi surface in the bulk's full Boltzmann solution for scattering by phonons. A mean is over 192 evenly spread orientations, as for long grains in series. This model passed its lab check on elemental metals' films. With diffuse faces the main method differed from 16 measured rises in resistivity of thin single-crystal films, of 6 elemental metals and nearly all from one laboratory, by 39% on average (12 too low), where our limit for passing is 50%, and gave about half of the one magnet's. It differed from 12 less certain values by a factor of 1.5 on average. An earlier study of this model missed a stricter limit on more films. Lines are unchecked. No compound has a firm check. The indices count a conventional cell whose a, b and c are 4.73, 5.99 and 5.19 Å."], "members": [{"member": "(001), with the current along [100]", "r²SCAN": 13.0, "PBEsol": 11.0, "RPBE": 14.9, "r²SCAN with spin–orbit coupling": 15.2}, {"member": "(001), with the current at right angles to [100]", "r²SCAN": 15.9, "PBEsol": 13.9, "RPBE": 18.3, "r²SCAN with spin–orbit coupling": 20.1}, {"member": "(100), with the current along [001]", "r²SCAN": 18.0, "PBEsol": 16.5, "RPBE": 22.0, "r²SCAN with spin–orbit coupling": 21.4}, {"member": "(100), with the current at right angles to [001]", "r²SCAN": 16.5, "PBEsol": 15.2, "RPBE": 18.7, "r²SCAN with spin–orbit coupling": 20.9}, {"member": "(010), with the current along [100]", "r²SCAN": 13.5, "PBEsol": 11.7, "RPBE": 15.1, "r²SCAN with spin–orbit coupling": 15.8}, {"member": "(010), with the current at right angles to [100]", "r²SCAN": 17.9, "PBEsol": 15.9, "RPBE": 21.5, "r²SCAN with spin–orbit coupling": 21.1}, {"member": "(110), with the current along [001]", "r²SCAN": 17.9, "PBEsol": 16.1, "RPBE": 21.8, "r²SCAN with spin–orbit coupling": 21.3}, {"member": "(110), with the current at right angles to [001]", "r²SCAN": 15.8, "PBEsol": 14.0, "RPBE": 18.1, "r²SCAN with spin–orbit coupling": 19.4}, {"member": "(101), with the current along [010]", "r²SCAN": 17.0, "PBEsol": 15.4, "RPBE": 19.2, "r²SCAN with spin–orbit coupling": 21.3}, {"member": "(101), with the current at right angles to [010]", "r²SCAN": 16.0, "PBEsol": 14.1, "RPBE": 18.7, "r²SCAN with spin–orbit coupling": 19.2}, {"member": "(011), with the current along [100]", "r²SCAN": 13.3, "PBEsol": 11.4, "RPBE": 15.0, "r²SCAN with spin–orbit coupling": 15.5}, {"member": "(011), with the current at right angles to [100]", "r²SCAN": 16.9, "PBEsol": 15.3, "RPBE": 19.7, "r²SCAN with spin–orbit coupling": 20.7}, {"member": "(111), with the current along [10-1]", "r²SCAN": 15.6, "PBEsol": 13.7, "RPBE": 18.5, "r²SCAN with spin–orbit coupling": 18.8}, {"member": "(111), with the current at right angles to [10-1]", "r²SCAN": 16.3, "PBEsol": 14.7, "RPBE": 18.8, "r²SCAN with spin–orbit coupling": 20.2}], "agreement": {"margin": 0.2, "all methods": {"on_each_member's_sign": {"agree": 14, "disagree": 0}, "on_each_pair's_order": {"agree": 67, "disagree": 3, "too_close_to_tell": 21}}, "PBEsol against r²SCAN": {"on_each_member's_sign": {"agree": 14, "disagree": 0}, "on_each_pair's_order": {"agree": 78, "disagree": 0, "too_close_to_tell": 13}, "mean_difference": -1.76, "mean_absolute_difference_as_percent_of_the_mean_size": 11.0, "mean_absolute_difference_in_changes_between_members_as_percent_of_their_mean_size": 12.8}, "RPBE against r²SCAN": {"on_each_member's_sign": {"agree": 14, "disagree": 0}, "on_each_pair's_order": {"agree": 74, "disagree": 0, "too_close_to_tell": 17}, "mean_difference": 2.62, "mean_absolute_difference_as_percent_of_the_mean_size": 16.4, "mean_absolute_difference_in_changes_between_members_as_percent_of_their_mean_size": 46.3}, "r²SCAN with spin–orbit coupling against r²SCAN": {"on_each_member's_sign": {"agree": 14, "disagree": 0}, "on_each_pair's_order": {"agree": 75, "disagree": 0, "too_close_to_tell": 16}, "mean_difference": 3.38, "mean_absolute_difference_as_percent_of_the_mean_size": 21.2, "mean_absolute_difference_in_changes_between_members_as_percent_of_their_mean_size": 45.1}}}]}